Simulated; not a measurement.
{"formula": "Cs2TeBr6", "space_group": "Fm-3m", "property": "the gap in a hybrid whose exact exchange follows the crystal's screening at every distance", "method": {"name": "a range-separated dielectric-dependent hybrid, starting from the crystal as relaxed in r²SCAN+rVV10", "program": "dft", "run_in": "DD-RSH-CAM with spin–orbit coupling", "in_general": "DD-RSH-CAM (Chen et al., 2018, Phys. Rev. Materials 2, 073803) has full exact exchange at short range, and at long range a share 1/ε∞, by r²SCAN. Elements beyond Ni bring spin–orbit coupling, except beside some lanthanides. Zero-point motion is omitted. On 37 semiconductors without O or Cu, at measured cells, its mean error was 0.16 eV, and plain HSE06's 0.22. Many oxides' gaps are 0.5 to 1 eV too wide. The DFT code gives the permittivity, the screening and the levels. Our own scripts fit the range, and find the band edges, taking levels between the k-mesh's points from a like hybrid of shorter range."}, "notes": ["The share at long range is the inverse of the electronic permittivity, which by perturbation theory in r²SCAN is 3.96."], "structure": {"cell": {"a": 10.866}, "sites": [["Cs", "8c", 0.25, 0.25, 0.25], ["Te", "4a", 0, 0, 0], ["Br", "24e", 0.2499, 0, 0]], "relaxed_in": "r²SCAN+rVV10", "starting_structure": "a measured one from the Crystallography Open Database"}, "values": {"band_gap_by_DD-RSH-CAM_in_eV": 3.29, "excess_of_the_least_direct_gap_over_the_band_gap_by_DD-RSH-CAM_in_eV": 0.3, "electronic_permittivity_by_r²SCAN": 3.96, "inverse_range_of_the_screening_in_Å⁻¹": 1.16}, "notes_on_the_results": {"notes": ["The DFT code calculated the crystal as relaxed in r²SCAN+rVV10, with no atom moved, and made its orbitals self-consistent in the dielectric-dependent hybrid DD-RSH-CAM. Here its share of exact exchange falls from 100% at short range to 25.2% at long range, and the rest is PBE's. The share is half way down when two electrons are 0.41 Å apart.", "The inverse range, μ = 1.16 Å⁻¹, is fitted to the screening, as calculated at 1362 wavevectors in the random-phase approximation on r²SCAN's bands.", "Band gap in DD-RSH-CAM, with spin–orbit coupling: 3.29 eV, indirect, from W to L. The least direct gap is 3.59 eV, at L. Without the coupling the band gap is 3.38 eV."]}, "run_times": {"this_calculation": ["r²SCAN DFPT permittivity and Born charges with their ground state (9 atoms, 4×4×4 k-mesh, 4×4×4 k-mesh for the field's response in a reduced basis): 53 s on 16 vCPUs (AMD EPYC).", "RPA@r²SCAN dielectric matrix at one q-point with its ground state (9 atoms, 1 k-point, 1,338 empty bands, 150 eV screening cutoff): 17 s on 16 vCPUs (AMD EPYC).", "DD-RSH-CAM single point (9 atoms, 3×3×3 k-mesh): 12 s on 16 vCPUs (AMD EPYC).", "DD-RSH-CAM's screened stand-in single point with band energies (9 atoms, 3×3×3 k-mesh, bands at 3 k-points): 37 s on 16 vCPUs (AMD EPYC).", "r²SCAN+SOC single point with band energies (9 atoms, 3×3×3 k-mesh, with a search for the band edges over many further k-points): 43 s on 16 vCPUs (Intel Xeon).", "DD-RSH-CAM+SOC single point (9 atoms, 3×3×3 k-mesh): 58 s on 16 vCPUs (AMD EPYC).", "DD-RSH-CAM's screened stand-in+SOC single point with band energies (9 atoms, 3×3×3 k-mesh, bands at 2 k-points): 4.3 min on 16 vCPUs (Intel Xeon).", "Together these used 2.1 vCPU-hours."]}}